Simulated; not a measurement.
{"material": "GaAs₀.₄₃₇₅P₀.₅₆₂₅/Si₀.₀₃₁₂₅Ge₀.₉₆₈₇₅ on GaAs₀.₃₁₂₅P₀.₆₈₇₅(110)", "family": "junctions between semiconductors of different families", "design": {"substrate": "GaAs0.3125P0.6875", "face": "110", "first": "GaAs0.4375P0.5625", "second": "Si0.03125Ge0.96875"}, "junction": "GaAs₀.₄₃₇₅P₀.₅₆₂₅/Si₀.₀₃₁₂₅Ge₀.₉₆₈₇₅ on GaAs₀.₃₁₂₅P₀.₆₈₇₅(110)", "substrate": "GaAs0.3125P0.6875", "face": "110", "method": "VASP. Each layer is strained to the substrate's lattice and relaxed in r²SCAN+rVV10. Its band edges are HSE06's, plus the shift that spin–orbit coupling gives the valence edge in r²SCAN. A superlattice of the two, relaxed in r²SCAN, lines them up. An alloy's conduction edge is the centre of its lowest unfolded valley. Its valence edge comes from the centre of its cell's three top levels, split again by the standard three-band formula, with its parents' calculated splitting under this strain and the cell's own strength of spin–orbit coupling.", "check_against_measurements": {"summary": "Against 14 measured junctions between families, the barrier for holes missed by 0.38 eV on average and by up to 0.75. Ten have germanium or its tin alloy as one side, six of them from one laboratory, and all ten steps came out too large in size. Only two join a III–V to a II–VI, and both came out about 0.2 eV too small. The other two, with silicon and copper chloride, came out 0.6 eV too small, and silicon-rich layers were left out of these rules after that was seen. Ten were measured on (001), where the offset depends on the interface's make-up, and all were calculated on (110). Barriers for electrons missed by 0.34 on average, their changes were no better than predicting none, and the gaps weren't scored.", "properties": {"barrier for holes": {"bar": "missed, with values 0.38 eV off on average against a bar of 0.34, though its error in a change is 0.17 where predicting no change has 0.49", "least_change_taken_as_resolved": "0.65 eV"}}, "failed": {"barrier for electrons": "an error in a change of 0.34 eV, against a bar of 0.17 and 0.33 for predicting no change"}}, "limits": "The atoms are at rest and the interfaces abrupt. Each layer is taken as coherent and uniform, whether or not it could be grown so. This method's gaps are mostly too small, by up to about 0.3 eV in cubic III–V compounds, 0.5 in cubic II–VI ones and 0.9 in ZnO, so it can close a narrow gap that is really open. Real interfaces between families mix and dope each other, which is left out. Against the centre of the top levels in cells of 256 atoms, in r²SCAN without spin–orbit coupling, an alloy's valence edge was mostly within 0.04 eV, but up to 0.12 too low in alloys of very unlike anions, whose highest, partly localised level lay up to 0.18 above it. The small cell also mixes the valleys, so the conduction edge can lie 0.3 eV above the cell's lowest level, and is then uncertain by about 0.1.", "definition": "A barrier is the step in energy that a carrier meets in passing from the first layer into the second, as the mean of the superlattice's two interfaces. For electrons it is the second layer's conduction edge less the first's, and for holes the first layer's valence edge less the second's.", "barriers_eV": {"HSE06": {"electrons": -0.479, "holes": -0.953}, "HSE06 with spin–orbit coupling": {"electrons": -0.479, "holes": -0.968}}, "alignment_as_calculated": "of type I, with both carriers in the second layer, though its smaller barrier is near enough to zero for the method's error to change the type", "first_layer": {"material": "GaAs0.4375P0.5625", "cell": "one special quasirandom structure of 32 atoms", "unstrained_a_by_Vegards_law_A": 5.53, "mean_strain_in_plane_percent": -0.49, "strain_along_growth_axis_percent": 0.2, "mean_tensile_stress_in_plane_GPa": -0.9, "mean_bond_lengths_A": {"Ga–As": 2.427, "Ga–P": 2.359}, "band_gap_eV": {"HSE06": 2.035, "HSE06 with spin–orbit coupling": 1.972}, "HSE06_valleys_above_conduction_edge_eV": {"Δ": [0.05, 0.05, 0.0], "X": [0.06, 0.06, 0.02], "L": [0.13, 0.13, 0.07, 0.07], "Γ": [0.18]}, "splitting_of_top_two_valence_bands_from_its_parents_under_this_strain_eV": 0.037, "small_cells_own_highest_level_above_the_valence_edge_eV": 0.009, "structure_before_relaxing": {"cell_A": [[7.782, 0.0, 0.0], [0.0, 11.006, 0.0], [0.0, 0.0, 7.844]], "symbols": ["Ga", "As", "Ga", "As", "Ga", "P", "Ga", "P", "Ga", "As", "Ga", "As", "Ga", "P", "Ga", "As", "Ga", "P", "Ga", "P", "Ga", "P", "Ga", "P", "Ga", "As", "Ga", "As", "Ga", "P", "Ga", "P"], "positions_A": [[0.0, 0.0, 0.98], [0.0, 1.376, 2.941], [1.946, 2.752, 2.941], [1.946, 4.127, 0.98], [0.0, 0.0, 4.902], [0.0, 1.376, 6.863], [1.946, 2.752, 6.863], [1.946, 4.127, 4.902], [0.0, 5.503, 0.98], [0.0, 6.879, 2.941], [1.946, 8.254, 2.941], [1.946, 9.63, 0.98], [0.0, 5.503, 4.902], [0.0, 6.879, 6.863], [1.946, 8.254, 6.863], [1.946, 9.63, 4.902], [3.891, 0.0, 0.98], [3.891, 1.376, 2.941], [5.837, 2.752, 2.941], [5.837, 4.127, 0.98], [3.891, 0.0, 4.902], [3.891, 1.376, 6.863], [5.837, 2.752, 6.863], [5.837, 4.127, 4.902], [3.891, 5.503, 0.98], [3.891, 6.879, 2.941], [5.837, 8.254, 2.941], [5.837, 9.63, 0.98], [3.891, 5.503, 4.902], [3.891, 6.879, 6.863], [5.837, 8.254, 6.863], [5.837, 9.63, 4.902]]}, "structure_after_relaxing": {"cell_A": [[7.782, 0.0, 0.0], [0.0, 11.006, 0.0], [0.0, 0.0, 7.836]], "symbols": ["Ga", "As", "Ga", "As", "Ga", "P", "Ga", "P", "Ga", "As", "Ga", "As", "Ga", "P", "Ga", "As", "Ga", "P", "Ga", "P", "Ga", "P", "Ga", "P", "Ga", "As", "Ga", "As", "Ga", "P", "Ga", "P"], "positions_A": [[-0.002, 0.05, 0.926], [-0.013, 1.393, 2.953], [1.988, 2.764, 2.991], [1.951, 4.112, 0.96], [-0.05, 0.002, 4.95], [-0.015, 1.399, 6.841], [1.947, 2.709, 6.807], [1.952, 4.113, 4.921], [-0.05, 5.495, 0.933], [-0.016, 6.851, 2.953], [1.945, 8.258, 2.939], [1.955, 9.64, 0.955], [-0.002, 5.448, 4.944], [-0.015, 6.854, 6.841], [1.953, 8.173, 6.853], [1.954, 9.641, 4.92], [3.895, 0.089, 0.972], [3.908, 1.399, 2.954], [5.798, 2.811, 2.94], [5.83, 4.113, 0.958], [3.94, 0.043, 4.907], [3.906, 1.398, 6.843], [5.834, 2.756, 6.854], [5.831, 4.112, 4.918], [3.94, 5.503, 0.926], [3.907, 6.85, 2.953], [5.836, 8.307, 2.992], [5.828, 9.637, 0.958], [3.893, 5.454, 4.95], [3.905, 6.852, 6.841], [5.828, 8.219, 6.807], [5.827, 9.641, 4.923]]}}, "second_layer": {"material": "Si0.03125Ge0.96875", "cell": "one special quasirandom structure of 32 atoms", "unstrained_a_by_Vegards_law_A": 5.643, "mean_strain_in_plane_percent": -2.48, "strain_along_growth_axis_percent": 1.28, "mean_tensile_stress_in_plane_GPa": -4.7, "mean_bond_lengths_A": {"Ge–Ge": 2.416, "Si–Ge": 2.379}, "band_gap_eV": {"HSE06": 0.604, "HSE06 with spin–orbit coupling": 0.525}, "HSE06_valleys_above_conduction_edge_eV": {"L": [0.47, 0.47, 0.0, 0.0], "Δ": [0.32, 0.32, 0.02], "X": [0.48, 0.48, 0.03], "Γ": [0.55]}, "splitting_of_top_two_valence_bands_from_its_parents_under_this_strain_eV": 0.135, "small_cells_own_highest_level_above_the_valence_edge_eV": 0.001, "structure_before_relaxing": {"cell_A": [[7.782, 0.0, 0.0], [0.0, 11.006, 0.0], [0.0, 0.0, 8.102]], "symbols": ["Si", "Ge", "Ge", "Ge", "Ge", "Ge", "Ge", "Ge", "Ge", "Ge", "Ge", "Ge", "Ge", "Ge", "Ge", "Ge", "Ge", "Ge", "Ge", "Ge", "Ge", "Ge", "Ge", "Ge", "Ge", "Ge", "Ge", "Ge", "Ge", "Ge", "Ge", "Ge"], "positions_A": [[0.0, 0.0, 1.013], [0.0, 1.376, 3.038], [1.946, 2.752, 3.038], [1.946, 4.127, 1.013], [0.0, 0.0, 5.064], [0.0, 1.376, 7.089], [1.946, 2.752, 7.089], [1.946, 4.127, 5.064], [0.0, 5.503, 1.013], [0.0, 6.879, 3.038], [1.946, 8.254, 3.038], [1.946, 9.63, 1.013], [0.0, 5.503, 5.064], [0.0, 6.879, 7.089], [1.946, 8.254, 7.089], [1.946, 9.63, 5.064], [3.891, 0.0, 1.013], [3.891, 1.376, 3.038], [5.837, 2.752, 3.038], [5.837, 4.127, 1.013], [3.891, 0.0, 5.064], [3.891, 1.376, 7.089], [5.837, 2.752, 7.089], [5.837, 4.127, 5.064], [3.891, 5.503, 1.013], [3.891, 6.879, 3.038], [5.837, 8.254, 3.038], [5.837, 9.63, 1.013], [3.891, 5.503, 5.064], [3.891, 6.879, 7.089], [5.837, 8.254, 7.089], [5.837, 9.63, 5.064]]}, "structure_after_relaxing": {"cell_A": [[7.782, 0.0, 0.0], [0.0, 11.006, 0.0], [0.0, 0.0, 8.082]], "symbols": ["Si", "Ge", "Ge", "Ge", "Ge", "Ge", "Ge", "Ge", "Ge", "Ge", "Ge", "Ge", "Ge", "Ge", "Ge", "Ge", "Ge", "Ge", "Ge", "Ge", "Ge", "Ge", "Ge", "Ge", "Ge", "Ge", "Ge", "Ge", "Ge", "Ge", "Ge", "Ge"], "positions_A": [[-0.0, 0.012, 1.01], [-0.0, 1.338, 3.003], [1.941, 2.761, 3.027], [1.946, 4.112, 1.01], [0.0, 0.017, 5.052], [-0.0, 1.338, 7.1], [1.941, 2.761, 7.076], [1.941, 4.106, 5.052], [0.0, 5.518, 1.01], [0.0, 6.863, 3.031], [1.942, 8.276, 3.027], [1.92, 9.638, 1.01], [-0.0, 5.518, 5.052], [-0.0, 6.863, 7.072], [1.942, 8.276, 7.077], [1.944, 9.615, 5.052], [3.891, 0.015, 1.01], [3.891, 1.361, 3.031], [5.842, 2.761, 3.027], [5.836, 4.112, 1.01], [3.891, 0.014, 5.052], [3.891, 1.361, 7.072], [5.842, 2.761, 7.076], [5.841, 4.106, 5.052], [3.891, 5.519, 1.01], [3.891, 6.87, 3.027], [5.841, 8.276, 3.027], [5.863, 9.638, 1.01], [3.891, 5.517, 5.052], [3.891, 6.87, 7.076], [5.841, 8.276, 7.077], [5.838, 9.615, 5.052]]}}, "superlattice_before_relaxing": {"cell_A": [[7.782, 0.0, 0.0], [0.0, 11.006, 0.0], [0.0, 0.0, 31.838]], "symbols": ["Ga", "As", "Ga", "As", "Ga", "P", "Ga", "P", "Ga", "As", "Ga", "As", "Ga", "P", "Ga", "As", "Ga", "P", "Ga", "P", "Ga", "P", "Ga", "P", "Ga", "As", "Ga", "As", "Ga", "P", "Ga", "P", "Ga", "As", "Ga", "As", "Ga", "P", "Ga", "P", "Ga", "As", "Ga", "As", "Ga", "P", "Ga", "As", "Ga", "P", "Ga", "P", "Ga", "P", "Ga", "P", "Ga", "As", "Ga", "As", "Ga", "P", "Ga", "P", "Si", "Ge", "Ge", "Ge", "Ge", "Ge", "Ge", "Ge", "Ge", "Ge", "Ge", "Ge", "Ge", "Ge", "Ge", "Ge", "Ge", "Ge", "Ge", "Ge", "Ge", "Ge", "Ge", "Ge", "Ge", "Ge", "Ge", "Ge", "Ge", "Ge", "Ge", "Ge", "Si", "Ge", "Ge", "Ge", "Ge", "Ge", "Ge", "Ge", "Ge", "Ge", "Ge", "Ge", "Ge", "Ge", "Ge", "Ge", "Ge", "Ge", "Ge", "Ge", "Ge", "Ge", "Ge", "Ge", "Ge", "Ge", "Ge", "Ge", "Ge", "Ge", "Ge", "Ge"], "positions_A": [[7.78, 0.05, 0.926], [7.769, 1.393, 2.953], [1.988, 2.764, 2.991], [1.951, 4.112, 0.96], [7.732, 0.002, 4.95], [7.767, 1.399, 6.841], [1.947, 2.709, 6.807], [1.952, 4.113, 4.921], [7.732, 5.495, 0.933], [7.766, 6.851, 2.953], [1.945, 8.258, 2.939], [1.955, 9.64, 0.955], [7.78, 5.448, 4.944], [7.768, 6.854, 6.841], [1.953, 8.173, 6.853], [1.954, 9.641, 4.92], [3.895, 0.089, 0.972], [3.908, 1.399, 2.954], [5.798, 2.811, 2.94], [5.83, 4.113, 0.958], [3.94, 0.043, 4.907], [3.906, 1.398, 6.843], [5.834, 2.756, 6.854], [5.831, 4.112, 4.918], [3.94, 5.503, 0.926], [3.907, 6.85, 2.953], [5.836, 8.307, 2.992], [5.828, 9.637, 0.958], [3.893, 5.454, 4.95], [3.905, 6.852, 6.841], [5.828, 8.219, 6.807], [5.827, 9.641, 4.923], [7.78, 0.05, 8.763], [7.769, 1.393, 10.789], [1.988, 2.764, 10.827], [1.951, 4.112, 8.796], [7.732, 0.002, 12.786], [7.767, 1.399, 14.677], [1.947, 2.709, 14.644], [1.952, 4.113, 12.757], [7.732, 5.495, 8.769], [7.766, 6.851, 10.789], [1.945, 8.258, 10.775], [1.955, 9.64, 8.791], [7.78, 5.448, 12.78], [7.768, 6.854, 14.678], [1.953, 8.173, 14.69], [1.954, 9.641, 12.757], [3.895, 0.089, 8.809], [3.908, 1.399, 10.79], [5.798, 2.811, 10.776], [5.83, 4.113, 8.794], [3.94, 0.043, 12.743], [3.906, 1.398, 14.679], [5.834, 2.756, 14.691], [5.831, 4.112, 12.755], [3.94, 5.503, 8.763], [3.907, 6.85, 10.789], [5.836, 8.307, 10.829], [5.828, 9.637, 8.794], [3.893, 5.454, 12.786], [3.905, 6.852, 14.677], [5.828, 8.219, 14.643], [5.827, 9.641, 12.76], [7.782, 0.012, 16.683], [0.0, 1.338, 18.676], [1.941, 2.761, 18.7], [1.946, 4.112, 16.683], [0.0, 0.017, 20.724], [0.0, 1.338, 22.773], [1.941, 2.761, 22.749], [1.941, 4.106, 20.724], [0.0, 5.518, 16.683], [0.0, 6.863, 18.704], [1.942, 8.276, 18.699], [1.92, 9.638, 16.683], [0.0, 5.518, 20.724], [0.0, 6.863, 22.745], [1.942, 8.276, 22.749], [1.944, 9.615, 20.724], [3.891, 0.015, 16.683], [3.891, 1.361, 18.704], [5.842, 2.761, 18.7], [5.836, 4.112, 16.683], [3.891, 0.014, 20.724], [3.891, 1.361, 22.745], [5.842, 2.761, 22.749], [5.841, 4.106, 20.724], [3.891, 5.519, 16.683], [3.891, 6.87, 18.7], [5.841, 8.276, 18.699], [5.863, 9.638, 16.683], [3.891, 5.517, 20.724], [3.891, 6.87, 22.749], [5.841, 8.276, 22.749], [5.838, 9.615, 20.724], [7.782, 0.012, 24.766], [0.0, 1.338, 26.758], [1.941, 2.761, 26.782], [1.946, 4.112, 24.766], [0.0, 0.017, 28.807], [0.0, 1.338, 30.856], [1.941, 2.761, 30.831], [1.941, 4.106, 28.807], [0.0, 5.518, 24.766], [0.0, 6.863, 26.786], [1.942, 8.276, 26.782], [1.92, 9.638, 24.766], [0.0, 5.518, 28.807], [0.0, 6.863, 30.828], [1.942, 8.276, 30.832], [1.944, 9.615, 28.807], [3.891, 0.015, 24.766], [3.891, 1.361, 26.786], [5.842, 2.761, 26.782], [5.836, 4.112, 24.766], [3.891, 0.014, 28.807], [3.891, 1.361, 30.827], [5.842, 2.761, 30.831], [5.841, 4.106, 28.807], [3.891, 5.519, 24.766], [3.891, 6.87, 26.783], [5.841, 8.276, 26.782], [5.863, 9.638, 24.766], [3.891, 5.517, 28.807], [3.891, 6.87, 30.831], [5.841, 8.276, 30.832], [5.838, 9.615, 28.807]]}, "superlattice_after_relaxing": {"cell_A": [[7.782, 0.0, 0.0], [0.0, 11.006, 0.0], [0.0, 0.0, 31.838]], "symbols": ["Ga", "As", "Ga", "As", "Ga", "P", "Ga", "P", "Ga", "As", "Ga", "As", "Ga", "P", "Ga", "As", "Ga", "P", "Ga", "P", "Ga", "P", "Ga", "P", "Ga", "As", "Ga", "As", "Ga", "P", "Ga", "P", "Ga", "As", "Ga", "As", "Ga", "P", "Ga", "P", "Ga", "As", "Ga", "As", "Ga", "P", "Ga", "As", "Ga", "P", "Ga", "P", "Ga", "P", "Ga", "P", "Ga", "As", "Ga", "As", "Ga", "P", "Ga", "P", "Si", "Ge", "Ge", "Ge", "Ge", "Ge", "Ge", "Ge", "Ge", "Ge", "Ge", "Ge", "Ge", "Ge", "Ge", "Ge", "Ge", "Ge", "Ge", "Ge", "Ge", "Ge", "Ge", "Ge", "Ge", "Ge", "Ge", "Ge", "Ge", "Ge", "Ge", "Ge", "Si", "Ge", "Ge", "Ge", "Ge", "Ge", "Ge", "Ge", "Ge", "Ge", "Ge", "Ge", "Ge", "Ge", "Ge", "Ge", "Ge", "Ge", "Ge", "Ge", "Ge", "Ge", "Ge", "Ge", "Ge", "Ge", "Ge", "Ge", "Ge", "Ge", "Ge", "Ge"], "positions_A": [[7.783, -0.0, 0.946], [7.768, 1.3, 2.998], [1.988, 2.659, 3.019], [1.952, 4.068, 1.013], [7.733, -0.092, 4.99], [7.768, 1.303, 6.882], [1.947, 2.617, 6.831], [1.952, 4.021, 4.944], [7.727, 5.441, 0.952], [7.764, 6.75, 2.999], [1.945, 8.142, 2.951], [1.957, 9.591, 0.999], [7.78, 5.353, 4.986], [7.767, 6.762, 6.877], [1.952, 8.081, 6.868], [1.953, 9.544, 4.928], [3.893, 0.047, 1.017], [3.909, 1.307, 3.015], [5.798, 2.71, 2.964], [5.828, 4.054, 0.996], [3.939, -0.055, 4.951], [3.904, 1.303, 6.878], [5.834, 2.66, 6.872], [5.831, 4.02, 4.939], [3.944, 5.454, 0.935], [3.909, 6.748, 2.994], [5.836, 8.198, 3.019], [5.827, 9.594, 1.016], [3.894, 5.361, 4.991], [3.905, 6.76, 6.878], [5.828, 8.127, 6.829], [5.827, 9.547, 4.944], [7.78, -0.044, 8.807], [7.768, 1.307, 10.834], [1.989, 2.675, 10.845], [1.95, 4.022, 8.817], [7.736, -0.105, 12.821], [7.775, 1.302, 14.729], [1.946, 2.663, 14.705], [1.952, 4.012, 12.777], [7.731, 5.402, 8.802], [7.765, 6.756, 10.823], [1.945, 8.158, 10.789], [1.955, 9.544, 8.808], [7.781, 5.341, 12.807], [7.774, 6.803, 14.672], [1.943, 8.146, 14.741], [1.956, 9.546, 12.76], [3.894, -0.007, 8.837], [3.908, 1.313, 10.809], [5.796, 2.724, 10.782], [5.83, 4.021, 8.805], [3.937, -0.056, 12.748], [3.899, 1.325, 14.669], [5.836, 2.68, 14.703], [5.831, 4.012, 12.758], [3.94, 5.409, 8.8], [3.907, 6.753, 10.831], [5.836, 8.21, 10.846], [5.828, 9.543, 8.816], [3.893, 5.358, 12.834], [3.898, 6.816, 14.699], [5.838, 8.185, 14.696], [5.825, 9.547, 12.768], [7.781, 0.07, 16.642], [0.002, 1.43, 18.623], [1.938, 2.864, 18.68], [1.945, 4.144, 16.625], [0.0, 0.115, 20.68], [-0.0, 1.437, 22.73], [1.941, 2.859, 22.73], [1.942, 4.2, 20.706], [-0.003, 5.564, 16.665], [0.002, 6.97, 18.661], [1.941, 8.392, 18.692], [1.907, 9.666, 16.63], [-0.0, 5.613, 20.68], [-0.001, 6.959, 22.707], [1.942, 8.371, 22.736], [1.945, 9.714, 20.718], [3.892, 0.047, 16.642], [3.889, 1.457, 18.644], [5.844, 2.858, 18.682], [5.838, 4.144, 16.632], [3.891, 0.114, 20.679], [3.892, 1.461, 22.707], [5.843, 2.861, 22.737], [5.841, 4.198, 20.708], [3.894, 5.561, 16.677], [3.89, 6.978, 18.661], [5.841, 8.387, 18.68], [5.874, 9.668, 16.619], [3.892, 5.612, 20.681], [3.892, 6.965, 22.708], [5.841, 8.373, 22.729], [5.838, 9.714, 20.707], [7.782, 0.111, 24.719], [0.002, 1.428, 26.711], [1.939, 2.855, 26.766], [1.947, 4.21, 24.749], [-0.002, 0.124, 28.764], [-0.005, 1.409, 30.821], [1.948, 2.804, 30.771], [1.942, 4.216, 28.785], [0.0, 5.616, 24.732], [0.002, 6.966, 26.75], [1.941, 8.383, 26.767], [1.919, 9.739, 24.747], [-0.0, 5.632, 28.775], [-0.008, 6.89, 30.847], [1.95, 8.29, 30.781], [1.944, 9.715, 28.803], [3.892, 0.116, 24.733], [3.89, 1.454, 26.762], [5.844, 2.851, 26.782], [5.836, 4.208, 24.761], [3.894, 0.119, 28.795], [3.896, 1.408, 30.852], [5.835, 2.831, 30.819], [5.841, 4.216, 28.803], [3.892, 5.618, 24.727], [3.89, 6.976, 26.737], [5.842, 8.378, 26.763], [5.864, 9.738, 24.744], [3.892, 5.624, 28.752], [3.9, 6.883, 30.822], [5.833, 8.308, 30.779], [5.839, 9.717, 28.793]]}, "run_times": ["r²SCAN+rVV10 relaxation of a strained layer in VASP, 2 runs (32 atoms): 1,448 to 1,493 s each on 16 vCPUs (AMD EPYC).", "r²SCAN and HSE06 levels of a strained layer in VASP, 2 runs (32 atoms): 2,124 to 3,890 s each on 16 vCPUs (AMD EPYC).", "r²SCAN levels of a strained layer, without and with spin–orbit coupling, in VASP, 2 runs (32 atoms): 918 to 1,265 s each on 16 vCPUs (AMD EPYC).", "r²SCAN relaxation of the superlattice in VASP (128 atoms): 2,345 s on 60 vCPUs (AMD EPYC)."]}